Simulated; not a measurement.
{"fragment": "AlH(CH3)2", "formula": "AlC2H7", "covered_by": "CH2CHCH2*, 3 in the cell, or 3.0 a nm²", "face": "RhAl(110)", "about": "Part of a network of reactions for the thermal atomic layer deposition of RhAl on itself. The slab was cut from the crystal at rev-vdW-DF2's lattice (a = 2.990 Å), and is 6.4 Å thick, with its lowest 50% of atoms held and Al and Rh outermost. In rev-vdW-DF2 it had the lowest surface energy of 8 endings of 5 low-index faces that aren't polar, each in its smallest cell, at chemical potentials midway between those of the film's equilibria with its two neighbouring solids. In rev-vdW-DF2's tests of this slab with Cl, CO and an adatom, a finer k-mesh than the energies' moved an energy of adsorption by up to 0.04 eV (2.3%), a wider cell (where the site was the same) by 0.009 eV (0.5%), and more held layers by 0.06 eV (3.7%), where the percentages are of those energies' mean size.", "method": "Plane-wave PAW DFT in our DFT code. rev-vdW-DF2 made the structures and vibrations, from starts that learned potentials proposed, and r²SCAN+rVV10, optB88-vdW and RPBE are single points on those structures. optB88-vdW is close kin to rev-vdW-DF2, so their agreement shows little. RPBE has no dispersion, so it binds large fragments too weakly, to the slab and to each other. A star marks what is adsorbed. Energies are electronic, with no zero-point energy unless they say so. PET-MAD ran with D3 dispersion. The slab is Al32Rh32, with its lowest 32 atoms held, in a cell of 1.01 nm² by 25 Å, with a dipole correction. Its k-mesh is 2×2 shifted for structures and 3×3 for energies, which are extrapolated from a Gaussian smearing of 0.2 eV. Each energy had a search for lower electronic states. rev-vdW-DF2's also tested for a magnet, and the other methods have spin only where it found one. In a bond or a structure the slab's atoms are marked (s) and the layer's (l), and z is from the slab's highest atom under the layer alone. Atoms count as bonded within 1.22 times the sum of their covalent radii plus 0.1 Å, and hollows of different stacking aren't told apart. Wavenumbers are with the slab held still, so by the reduced mass the stretch of a bond to one of its atoms is too low, by up to about half where that atom is much the lighter. The layer is held still too, so the stretch of a heavy atom's bond to one of its light atoms can be several times too low. The layer's copies are spectators, and whatever the equation names is added to them. Every structure has that same count, which stay whole on the slab but are arranged anew, and its energy is taken against the layer alone, as its own search arranged it, which needn't be the lowest way. What is added can squeeze the spectators into the rest of a small cell, which can cost more than on a wide face at this coverage. Only a metal atom that is added, bare or in a complex, may bond to spectators, and not if one of its ligands is their like. Any other bond to one counts as another species, and so as another step. Whether such a layer would form, or last at a process's temperature, isn't tested here.", "the_layer_alone_in_rev-vdW-DF2": {"copies_by_their_bonds": {"C to 1 Rh (×3)": 3}}, "known_errors": ["Against 9 binding energies of H, O and small molecules on Ru, Rh and Ir, derived from measurements, the mean absolute error was 0.33 eV (29% of the mean size) in rev-vdW-DF2, 0.49 (43%) in r²SCAN+rVV10, 0.33 (29%) in optB88-vdW and 0.29 (25%) in RPBE. In rev-vdW-DF2, all of them were too strong. RPBE's error is mostly that of NH₃ and two alkanes, which it binds too weakly or not at all. In rev-vdW-DF2, 7 differences between them of over 0.2 eV (0.61 on average) were 25% off, and 100% had the right sign. So rev-vdW-DF2 missed our pass mark (0.2 eV and 25%, with differences under 50% off and 85% right in sign). Trends between faces are barely tested. No measured case had a halogen, a precursor or a large ligand, or was on Mo or a compound.", "In all 26 whole reactions that were checked against tabulated enthalpies (of metal halides, carbonyls and RuO₄), all four methods put the way from the gaseous precursor to the film too far uphill, by a mean 1.6 to 1.9 eV a molecule (47% to 57% of the mean size). Their spread doesn't show this error, and how it's shared among the steps is unknown.", "That check is of clean faces. Among spectators only two values were checked, water's binding among O on Ru and CO's barrier to burning among O on Rh (with 0.44 of a layer, against the measured 0.5), and the mean absolute error was 0.18 eV (20% of the mean size) in rev-vdW-DF2, 0.33 (37%) in r²SCAN+rVV10, 0.18 (21%) in optB88-vdW and 0.27 (30%) in RPBE. These are too few for a pass.", "A lower arrangement may exist. A fragment that is no step's reactant has seldom had such a start.", "Of 161 random states and tops on covered faces, a search twice as long from another seed found one lower by over 0.1 eV for 29 (18%), by 1.12 eV at most, and only a higher one for 25. It found one for 1 of the 2 that had none.", "In 14 random cases with no spin in the narrower cells, VASP's r²SCAN+rVV10 gave the saddles' heights over their two ends within 0.008 eV of this program's on average (1.0% of their mean size), and 0.04 eV at worst."], "search": "The learned potential PET-MAD relaxed 56 starts, and then 32 changes to the lowest. The starts brought the free molecule down onto the layer or into a hole in it, or took its poses from the clean face, so a lower form may lie behind a barrier. One more had DFT's state on the clean face, held while the spectators settled. Another learned potential relaxed the lowest again. DFT relaxed 4 of the proposed structures.", "reaction": "AlH(CH3)2(g) → AlH(CH3)2*", "its_energy_eV": {"covered": {"rev-vdW-DF2": -2.39, "r²SCAN+rVV10": -2.76, "optB88-vdW": -2.35, "RPBE": -1.24, "range": "1.52 eV, 70% of their mean size (0.41 eV without RPBE)", "signs": "agree"}, "clean": {"rev-vdW-DF2": -2.43, "r²SCAN+rVV10": -2.72, "optB88-vdW": -2.36, "RPBE": -1.69}}, "rise_from_the_clean_face_eV": {"rev-vdW-DF2": 0.04, "r²SCAN+rVV10": -0.04, "optB88-vdW": 0.02, "RPBE": 0.45, "range": "0.49 eV, 356% of their mean size (0.08 eV without RPBE)", "signs": "differ"}, "entrance": "PET-MAD pressed the molecule through the layer onto the slab and lifted it off in several ways, and DFT relaxed only the highest point of the lowest one or two, with the height of its centre held and springs that keep its bonds from stretching far, which can raise it. A point whose layer then moved by over 0.8 Å is passed over, so the easiest way in may be lower. It lay 3.2 Å from the slab, and at -0.71 eV against the free molecule in rev-vdW-DF2. So no clear barrier over the gas was seen, but the potential may hide one further in. The layer moved by up to 0.6 Å in that relaxation, so a point further in may lie higher.", "in_rev-vdW-DF2": {"bonded": "Al to 2 Al and 2 Rh; H to 1 Rh", "bonded_on_the_clean_face": "Al to 2 Al and 2 Rh; H to 1 Rh", "bonds_to_the_slab_Å": {"Al1–Rh(s)": [2.58, 2.69], "Al1–Al(s)": [3.04, 3.06], "H10–Rh(s)": [1.65]}, "own_bonds_Å": {"Al1–C2": 1.99, "Al1–C6": 2.0, "Al1–H10": 1.97}, "bader_charge_e": 0.26, "bader_charges_e": {"Al1": 2.1, "C2": -0.68, "C6": -0.68}, "work_function_eV": {"the_layer_alone": 3.93, "with_it": 4.2}, "wavenumbers_cm-1": "90 108 131 134 160 166 222 228 236 260 531 559 564 601 616 689 780 1151 1161 1391 1399 1400 1414 1726 2903 2906 2960 2964 3031 3033", "to_the_nearest_spectators_Å": ["H3–H(l) 1.97", "H9–H(l) 1.99", "Al1–H(l) 3.40"], "structure_Å": "Al1 0.00 0.00 2.09; C2 -1.32 0.87 3.30; H3 -2.10 1.50 2.85; H4 -1.83 0.11 3.92; H5 -0.76 1.51 4.01; C6 1.23 -0.95 3.34; H7 1.65 -0.19 4.03; H8 0.67 -1.66 3.96; H9 2.09 -1.49 2.91; H10 1.10 1.56 1.60; Al(s) -1.67 1.35 -0.07; Al(s) 1.84 -1.13 -0.07; Rh(s) -0.73 -1.04 -0.16; Rh(s) 0.96 1.34 -0.03; H(l) -3.92 2.20 2.57; H(l) 3.37 -2.98 2.57; H(l) -1.81 -2.84 2.58"}, "notes_on_the_results": {"doubts": ["AlH(CH3)2* on the clean face is 0.44 eV higher in rev-vdW-DF2 in the lowest pose found with no bond past the usual limit."]}, "run_times": ["a search for a fragment's layers with the learned potential PET-MAD (144 atoms): 6,071 s on 16 vCPUs (AMD EPYC).", "anneals by molecular dynamics, and relaxations with a learned potential, and not DFT (88 atoms): 100 s on one shared H100.", "relaxations with a learned potential, and not DFT, 2 runs (88 to 98 atoms): 2 s each on one shared H100.", "rev-vdW-DF2 relaxation of a slab in our DFT code, 8 runs (88 to 98 atoms): 79 to 320 s each on 16 vCPUs (AMD EPYC, Intel Xeon).", "rev-vdW-DF2 single point on a slab in our DFT code, with a search for lower electronic states, 6 runs (88 to 98 atoms): 27 to 828 s each on 16 vCPUs (Intel Xeon).", "a search for a fragment's poses with the learned potential PET-MAD (74 atoms): 1,242 s on 16 vCPUs (Intel Xeon).", "a search for a fragment's poses among spectators with the learned potential PET-MAD (98 atoms): 1,149 s on 16 vCPUs (Intel Xeon).", "a search for spectators' places around a held fragment with the learned potential PET-MAD (98 atoms): 177 s on 16 vCPUs (Intel Xeon).", "r²SCAN+rVV10 single point on a slab in our DFT code, with a search for lower electronic states, 4 runs (88 to 98 atoms): 109 to 286 s each on 16 vCPUs (AMD EPYC, Intel Xeon).", "optB88-vdW single point on a slab in our DFT code, with a search for lower electronic states, 4 runs (88 to 98 atoms): 33 to 46 s each on 16 vCPUs (AMD EPYC).", "RPBE single point on a slab in our DFT code, with a search for lower electronic states, 4 runs (88 to 98 atoms): 22 to 95 s each on 16 vCPUs (AMD EPYC, Intel Xeon).", "rev-vdW-DF2 force constants of an adsorbate by finite differences in our DFT code, 2 runs (98 atoms): 260 to 358 s each on 16 vCPUs (AMD EPYC).", "rev-vdW-DF2 relaxation with a molecule's height held in our DFT code, with the learned potential PET-MAD choosing the steps, 2 runs (98 atoms): 192 to 235 s each on 16 vCPUs (AMD EPYC, Intel Xeon)."]}